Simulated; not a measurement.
{"formula": "Cs2TcI5Cl", "space_group": "I4mm", "property": "altermagnetism and spin splitting", "method": {"name": "r²SCAN+rVV10", "program": "dft", "known_error": "Its classing of a given order agreed with a second analysis for all 137 antiferromagnets in our tests, so it is as sure as the calculated order and structure."}, "notes": ["In the calculated order, spins are opposed in half of the Tc–Tc pairs at 7.95 Å and in all at 7.98 Å. The real crystal's pattern can be another.", "The values leave out spin–orbit coupling.", "The remaining notes are on the crystal's structure and ground state.", "Without a U, the gap in r²SCAN+rVV10 of a compound with moments on an open d shell can be several times too narrow.", "With spin–orbit coupling a gap in r²SCAN+rVV10 is usually too narrow, so it needn't be nearer the real one than the gap without.", "r²SCAN+rVV10 can choose the wrong magnetic order, or give one to a crystal that really has none."], "structure": {"cell": {"a": 7.982, "c": 11.201}, "sites": [["Cs", "4b", 0, 0.5, 0], ["Tc", "2a", 0, 0, 0.2471], ["I", "2a", 0, 0, 0.4906], ["I", "8c", 0.2433, 0.2433, 0.2493], ["Cl", "2a", 0, 0, 0.0348]], "relaxed_in": "r²SCAN+rVV10", "starting_structure": "a calculated one from the Alexandria database"}, "values": {"is_altermagnet": false, "largest_spin_moment_within_a_sphere_μB": 2.1}, "ground_state": {"method": "r²SCAN+rVV10", "program": "dft", "energy_above_hull_meV_per_atom": 16, "magnetic_order": "antiferromagnetic"}, "notes_on_the_results": {"notes": ["It isn't an altermagnet, since a translation takes one spin's atoms to the other's, which makes the two spins' bands the same at every k-point. None of the orders that were searched is one."]}}